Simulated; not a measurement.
{"material": "amorphous SiO₂/largely crystalline HfO₂ with an oxide layer of 75% Nd and 25% Sm", "family": "dipole layers between amorphous silica and largely crystalline hafnia", "design": {"dopant": "Sm", "codopant": "Nd", "share": 75}, "added_cations_1e14_per_cm2": {"Nd": 5.44, "Sm": 1.81}, "method": "Learned potentials made this structure. NEP89 quenched the two films, and PET-MAD relaxed them, and then, with every mass set to 25 u, melted the middle of the stack at 5000 K, held it at 3200 K for 4.5 ps, cooled it to 1400 K in 9 ps and then to 100 K, and relaxed it. r²SCAN in our DFT code at 500 eV (PAW, Γ point, dipole correction) then relaxed it for up to 12 steps, towards 0.12 eV/Å. Atoms tagged 0 stayed where the potentials put them, and those tagged 2 moved as one body. The undoped stacks' and crystalline oxides' values were calculated beforehand in our DFT code, with the same PAW files. A threshold shift is the vacuum step of a blank, which is the same stack with a layer of HfO₂, less this stack's. The learned potential is poor for open 4f shells, so it melted La in place of Nd, and only the DFT relaxation tells the two apart. There Nd is trivalent, with its 4f electrons held in the core, so their levels are left out of the gap. The learned potential is poor for open 4f shells, so it melted Y in place of Sm, and only the DFT relaxation tells the two apart. There Sm is trivalent, with its 4f electrons held in the core, so their levels are left out of the gap.", "check_against_measurements": "This method missed its check: for six elements, differences between mean shifts were 0.32 V off, where 0.25 was allowed and predicting no change gives 0.44. That supports a large change's direction, and not its size. The other quantities are unchecked. No measured shift was compared for Nd. No measured shift was compared for Sm.", "limits": "There is no silicon channel, gate metal or fixed charge, and the layer was put at the interface by hand. The potentials have no explicit long-range electrostatics. PET-MAD's energies favour large dipoles more than r²SCAN's do, so it probably exaggerates differences between layers. The slab's free faces can set its gap. The melt's height is fixed by an assumed volume for each oxide, which the added thickness mostly repeats.", "note": "This is one small glass. Its step scatters from glass to glass by 0.6 to 1.2 V, depending on the layer, so only the mean of many is a prediction. A state's shares are as our DFT code divides it among the atoms, and another division would give other shares.", "caution": "Some of these results are doubtful; see the notes after them.", "zero_of_the_shifts": "The blank only adds HfO₂ to HfO₂, which should shift nothing, yet its vacuum step lies 0.26 ± 0.05 V from that of the stack with no layer, for an unknown cause. So the zero of these shifts is unsure by about that much, and those from the blank were mostly more negative than the measured ones.", "threshold_shift_of_all_cells_V": {"mean": -0.48, "standard_error": 0.07, "cells": 128, "mean_from_the_stack_with_no_layer": -0.215}, "r2SCAN": {"vacuum_step_hafnia_less_silica_eV": -0.693, "slab_gap_eV": 4.566, "highest_filled_state_shares": {"O": 0.96, "Si": 0.0, "Hf": 0.04, "Sm": 0.0, "Nd": 0.0}, "lowest_empty_state_shares": {"O": 0.4, "Si": 0.0, "Hf": 0.59, "Sm": 0.01, "Nd": 0.0}, "threshold_shift_V": -0.851, "largest_force_left_eV_per_angstrom": 0.258, "dopants": {"Nd": {"effective_coordination_number": 5.32, "oxygen_bond_angstrom": 2.379, "share_of_its_oxygens_on_Si": 0.65, "share_of_its_oxygens_on_Hf": 0.3}, "Sm": {"effective_coordination_number": 4.92, "oxygen_bond_angstrom": 2.33, "share_of_its_oxygens_on_Si": 0.45, "share_of_its_oxygens_on_Hf": 0.55}}, "Si_O_Si_bridges": 40, "oxygens_on_one_Si": 16, "O_O_bonds": 0}, "structure_from_the_learned_potentials": {"cell_angstrom": [10.5, 10.5, 30.0], "elements": "O Si Si Si O O O Si O O O O O O O Si O O Si Si O O Si O O Si O O Si O Si O Si O Si O O O Si O O O O O Si Si O O O Si O O O O Si O O Si O O O O O Si O Si O Si Si Si O O O O O Hf O Hf O O Hf Hf Hf Hf Hf O O O Hf O O O O Hf O Hf O O O O O O O O O O O O O Hf O Hf Hf O Hf Hf O O O O Hf Hf O O O Hf O O Hf O Hf Hf Hf O O O Hf O O O O Hf O O O O Sm Nd O Nd O Nd O O O Nd O O O Nd O Sm Nd O", "tags": "11101010011010101100010010001110100001111110111101101010100001010011101011112111111121212122222122121222122212212221111121112221112222112212212111111111111111111111", "positions_angstrom": [[1.881, 3.163, 14.251], [6.486, 9.032, 10.736], [1.994, 5.839, 10.953], [6.634, 8.382, 7.709], [7.804, 6.15, 16.82], [3.826, 2.789, 9.024], [6.09, 0.078, 11.203], [9.465, 2.589, 8.476], [0.504, 2.255, 8.013], [0.064, 10.131, 15.532], [2.829, 5.966, 12.27], [0.215, 10.23, 7.97], [9.197, 7.333, 13.144], [9.564, 5.928, 6.289], [4.698, 1.634, 14.912], [0.152, 10.073, 6.335], [0.294, 2.422, 12.267], [4.802, 4.151, 11.05], [8.408, 1.641, 6.04], [4.251, 2.934, 7.484], [5.741, 6.997, 7.711], [7.826, 8.812, 11.623], [5.97, 5.375, 7.632], [7.142, 5.053, 6.568], [7.155, 5.057, 11.661], [5.689, 0.572, 6.302], [8.088, 7.968, 7.165], [10.138, 7.206, 8.6], [10.133, 1.612, 11.024], [5.703, 4.34, 16.088], [6.4, 4.145, 10.578], [8.391, 1.663, 7.675], [3.456, 3.378, 10.509], [6.766, 9.087, 9.151], [2.854, 0.858, 6.347], [1.548, 0.157, 5.675], [4.211, 0.313, 5.632], [0.854, 0.86, 10.205], [0.357, 7.274, 10.01], [6.597, 6.407, 14.621], [2.288, 4.442, 10.187], [8.743, 0.83, 11.343], [2.923, 2.41, 11.744], [4.683, 4.481, 7.185], [9.319, 8.608, 12.17], [0.704, 10.007, 14.062], [8.75, 3.598, 14.492], [9.517, 2.753, 10.067], [3.076, 2.492, 6.422], [6.297, 5.86, 16.149], [0.286, 5.911, 11.013], [6.43, 4.784, 9.067], [10.296, 8.494, 10.881], [9.149, 4.119, 8.08], [1.385, 6.207, 16.012], [2.651, 0.53, 7.958], [10.468, 5.977, 15.247], [9.586, 7.378, 7.066], [9.504, 0.503, 5.641], [8.792, 3.213, 5.641], [6.974, 1.133, 5.451], [5.423, 7.947, 11.153], [6.045, 9.573, 6.796], [2.964, 8.185, 14.671], [5.433, 1.809, 7.338], [8.686, 4.574, 6.586], [6.846, 2.579, 10.725], [7.176, 1.26, 11.629], [1.795, 2.217, 12.976], [1.196, 0.878, 8.592], [6.893, 1.341, 13.207], [10.424, 8.464, 6.169], [1.554, 2.607, 20.851], [5.02, 2.688, 20.941], [1.751, 4.8, 16.73], [8.447, 6.847, 18.927], [10.237, 1.3, 22.734], [3.331, 3.992, 20.434], [4.99, 7.88, 20.864], [7.189, 0.435, 19.552], [4.993, 6.617, 19.158], [10.202, 4.32, 20.486], [8.586, 1.776, 18.95], [6.644, 9.235, 20.435], [6.737, 5.079, 24.122], [10.27, 5.96, 18.994], [4.988, 9.031, 24.487], [6.743, 5.68, 18.998], [4.988, 7.663, 23.016], [3.498, 8.056, 18.712], [3.233, 3.828, 22.536], [6.737, 6.546, 22.728], [10.24, 3.828, 22.539], [10.236, 5.077, 24.125], [3.235, 1.299, 22.731], [5.255, 1.471, 19.267], [4.984, 3.781, 24.487], [1.49, 9.027, 24.488], [8.225, 7.999, 20.604], [10.236, 6.547, 22.732], [4.83, 10.427, 20.488], [1.489, 3.78, 24.499], [1.486, 0.97, 24.549], [8.487, 0.974, 24.548], [3.439, 2.582, 18.872], [8.483, 6.225, 24.546], [6.744, 3.826, 22.539], [4.988, 0.972, 24.541], [4.985, 5.192, 20.706], [4.987, 2.413, 23.015], [6.744, 9.076, 22.533], [1.396, 1.711, 19.025], [1.486, 7.662, 23.014], [1.486, 6.224, 24.546], [8.488, 7.664, 23.014], [1.728, 6.57, 19.111], [2.696, 6.636, 15.101], [6.346, 9.426, 15.495], [6.297, 8.354, 18.636], [1.686, 7.822, 20.692], [10.237, 10.324, 24.119], [3.214, 9.171, 20.389], [10.272, 3.17, 18.818], [8.545, 2.75, 20.815], [3.239, 6.548, 22.732], [6.739, 10.327, 24.118], [10.239, 9.076, 22.532], [4.979, 0.436, 17.593], [6.785, 4.198, 20.462], [8.494, 5.321, 20.643], [1.486, 2.415, 23.023], [8.489, 2.417, 23.021], [3.236, 10.324, 24.118], [8.492, 3.782, 24.498], [9.913, 9.824, 13.077], [6.676, 2.899, 18.872], [3.236, 5.076, 24.123], [6.74, 1.298, 22.728], [8.543, 2.058, 16.975], [4.989, 6.224, 24.549], [8.49, 9.03, 24.489], [5.097, 9.045, 17.002], [3.236, 9.076, 22.531], [1.582, 5.121, 20.584], [5.208, 6.831, 16.918], [9.21, 8.328, 17.685], [0.543, 9.53, 17.543], [6.954, 2.451, 15.388], [1.735, 0.645, 13.466], [10.343, 3.442, 16.225], [1.283, 7.371, 17.192], [9.265, 5.026, 12.902], [2.148, 10.364, 19.202], [1.508, 1.888, 17.029], [3.367, 5.405, 18.831], [8.552, 7.89, 15.463], [10.165, 0.538, 18.909], [4.181, 8.369, 13.631], [1.555, 8.637, 14.005], [5.082, 6.362, 12.69], [3.37, 9.161, 15.913], [5.198, 10.392, 13.852], [3.414, 3.032, 16.244], [1.985, 7.147, 9.924]]}, "structure_after_r2SCAN": {"cell_angstrom": [10.5, 10.5, 30.0], "elements": "O Si Si Si O O O Si O O O O O O O Si O O Si Si O O Si O O Si O O Si O Si O Si O Si O O O Si O O O O O Si Si O O O Si O O O O Si O O Si O O O O O Si O Si O Si Si Si O O O O O Hf O Hf O O Hf Hf Hf Hf Hf O O O Hf O O O O Hf O Hf O O O O O O O O O O O O O Hf O Hf Hf O Hf Hf O O O O Hf Hf O O O Hf O O Hf O Hf Hf Hf O O O Hf O O O O Hf O O O O Sm Nd O Nd O Nd O O O Nd O O O Nd O Sm Nd O", "tags": "11101010011010101100010010001110100001111110111101101010100001010011101011112111111121212122222122121222122212212221111121112221112222112212212111111111111111111111", "positions_angstrom": [[1.98, 3.22, 14.165], [6.502, 9.069, 10.731], [1.952, 5.826, 10.999], [6.634, 8.382, 7.709], [8.04, 6.512, 16.491], [3.826, 2.789, 9.024], [6.079, 0.127, 11.174], [9.465, 2.589, 8.476], [0.504, 2.255, 8.013], [0.051, 10.145, 15.169], [2.857, 5.948, 12.259], [0.215, 10.23, 7.97], [9.374, 7.896, 13.339], [9.564, 5.928, 6.289], [4.812, 1.953, 14.722], [0.152, 10.073, 6.335], [0.366, 2.34, 12.278], [4.785, 4.234, 11.02], [8.408, 1.641, 6.04], [4.251, 2.934, 7.484], [5.741, 6.997, 7.711], [7.845, 8.892, 11.635], [5.97, 5.375, 7.632], [7.142, 5.053, 6.568], [7.097, 5.142, 11.661], [5.689, 0.572, 6.302], [8.088, 7.968, 7.165], [10.138, 7.206, 8.6], [10.172, 1.563, 11.034], [5.986, 4.54, 15.855], [6.387, 4.201, 10.579], [8.391, 1.663, 7.675], [3.458, 3.429, 10.477], [6.766, 9.087, 9.151], [2.854, 0.858, 6.347], [1.548, 0.157, 5.675], [4.211, 0.313, 5.632], [0.899, 0.833, 10.196], [0.332, 7.254, 10.019], [6.892, 6.498, 14.26], [2.236, 4.44, 10.199], [8.703, 0.83, 11.182], [3.012, 2.421, 11.695], [4.683, 4.481, 7.185], [9.393, 8.895, 12.087], [0.886, 10.074, 13.792], [8.781, 3.78, 14.364], [9.589, 2.732, 10.065], [3.076, 2.492, 6.422], [6.57, 6.065, 15.831], [0.239, 5.958, 11.117], [6.43, 4.784, 9.067], [10.232, 8.515, 10.77], [9.149, 4.119, 8.08], [1.515, 6.213, 15.743], [2.651, 0.53, 7.958], [10.688, 5.852, 14.903], [9.586, 7.378, 7.066], [9.504, 0.503, 5.641], [8.792, 3.213, 5.641], [6.974, 1.133, 5.451], [5.462, 7.954, 11.094], [6.045, 9.573, 6.796], [3.052, 8.236, 14.473], [5.433, 1.809, 7.338], [8.686, 4.574, 6.586], [6.828, 2.638, 10.651], [7.193, 1.326, 11.532], [1.889, 2.252, 12.908], [1.196, 0.878, 8.592], [6.986, 1.458, 13.112], [10.424, 8.464, 6.169], [1.796, 2.814, 20.52], [5.269, 2.877, 20.58], [1.881, 4.858, 16.552], [8.714, 7.031, 18.587], [10.493, 1.488, 22.38], [3.58, 4.192, 20.086], [5.241, 8.05, 20.503], [7.427, 0.599, 19.199], [5.259, 6.781, 18.806], [10.431, 4.48, 20.13], [8.857, 1.901, 18.603], [6.894, 9.406, 20.089], [6.993, 5.266, 23.768], [10.498, 6.115, 18.693], [5.245, 9.218, 24.133], [6.998, 5.847, 18.629], [5.245, 7.85, 22.662], [3.757, 8.281, 18.329], [3.489, 4.016, 22.182], [6.993, 6.734, 22.374], [10.497, 4.016, 22.186], [10.493, 5.265, 23.771], [3.491, 1.487, 22.377], [5.517, 1.641, 18.951], [5.24, 3.969, 24.133], [1.746, 9.215, 24.134], [8.456, 8.164, 20.265], [10.492, 6.735, 22.378], [5.103, 10.607, 20.186], [1.745, 3.968, 24.145], [1.742, 1.158, 24.195], [8.743, 1.162, 24.194], [3.67, 2.79, 18.525], [8.74, 6.413, 24.192], [7.0, 4.014, 22.185], [5.244, 1.16, 24.187], [5.246, 5.376, 20.354], [5.244, 2.6, 22.662], [7.001, 9.264, 22.179], [1.619, 1.885, 18.73], [1.743, 7.85, 22.66], [1.742, 6.412, 24.192], [8.744, 7.852, 22.66], [1.951, 6.719, 18.772], [2.854, 6.68, 14.893], [6.373, 9.657, 15.267], [6.499, 8.57, 18.27], [1.952, 8.005, 20.322], [10.493, 10.512, 23.766], [3.487, 9.352, 20.069], [10.495, 3.329, 18.438], [8.794, 2.926, 20.463], [3.495, 6.736, 22.378], [6.996, 10.515, 23.764], [10.495, 9.264, 22.178], [5.087, 0.637, 17.295], [7.044, 4.364, 20.099], [8.727, 5.488, 20.316], [1.742, 2.603, 22.669], [8.745, 2.604, 22.667], [3.492, 10.511, 23.764], [8.748, 3.97, 24.144], [10.257, 10.193, 12.614], [6.938, 3.056, 18.497], [3.492, 5.264, 23.769], [6.997, 1.486, 22.375], [8.805, 2.02, 16.626], [5.245, 6.412, 24.195], [8.747, 9.218, 24.136], [5.108, 9.224, 16.786], [3.492, 9.263, 22.177], [1.827, 5.296, 20.236], [5.438, 7.04, 16.535], [9.458, 8.595, 17.475], [0.938, 9.724, 17.194], [7.087, 2.587, 15.232], [2.05, 0.69, 13.433], [10.572, 3.452, 15.833], [1.424, 7.429, 16.86], [8.976, 5.572, 13.128], [2.456, 10.592, 18.948], [1.723, 1.865, 16.722], [3.625, 5.605, 18.483], [8.471, 8.54, 15.415], [10.442, 0.686, 18.681], [4.32, 8.412, 13.518], [1.676, 8.672, 13.723], [5.083, 6.412, 12.611], [3.332, 9.302, 15.696], [5.074, 10.644, 13.601], [3.562, 3.194, 16.096], [1.949, 7.111, 9.944]]}, "notes_on_the_results": {"known_limit": "Where our DFT code holds a lanthanide's 4f shell in the core, it uses pslibrary's PAW files with an added f projector. That projector was set by agreement with VASP, so a repeat in VASP isn't wholly independent. "}, "run_times": ["melt and quench of 2 cells with the learned potential PET-MAD, 64 runs (164 atoms): 2,916 to 4,838 s each on 4 vCPUs (AMD EPYC, Intel Xeon).", "r²SCAN relaxation in our DFT code, 128 runs (164 atoms): 154 to 1,115 s each on 16 vCPUs (AMD EPYC, Intel Xeon).", "HSE06 single point in our DFT code, 4 runs (164 atoms): 474 to 1,267 s each on 16 vCPUs (AMD EPYC, Intel Xeon)."]}